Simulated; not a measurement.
{"formula": "La2Mn2Ni15", "space_group": "R-3m", "property": "magnetocrystalline anisotropy and orbital moments", "method": {"name": "r²SCAN with spin–orbit coupling, in the projected form, by second variation, summed by tetrahedra", "program": "dft", "known_error": "On 20 ferromagnetic metals in our tests, given their measured structures and orders, it had the measured easy direction for 16 and the anisotropy constant within a factor of two for 10, but another order can reverse its sign. r²SCAN has no unique form for spins that can tilt. On 60 random magnets with small cells, in the DFT code but with smearing, older PAW data and coarser k-meshes, the spin–orbit part in its multicollinear form, which we trust less, differed from the projected form's by a median of 21%, and had the other sign for 6. In the projected form, second variation came within 10% of self-consistent runs for 56 of the 58 of those that had both."}, "notes": ["These values belong to the calculated collinear order, which may well not be the real one, and another order would have others.", "The anisotropy field is 2K/M, the magnetic hardness is √(K/μ₀M²), and the bound on the energy product is for a coercivity as large as that field.", "The anisotropy is for 0 K, and includes the dipolar energy. We haven't tested the orbital moments against measurements.", "An element's sites are numbered as they come in the structure.", "The remaining notes are on the crystal's structure and ground state.", "r²SCAN can give a metal moments that are too large, or that the real one lacks, and can choose the wrong order."], "structure": {"cell": {"a": 8.386, "c": 12.247}, "sites": [["La", "6c", 0, 0, 0.3483], ["Mn", "6c", 0, 0, 0.1022], ["Ni", "9d", 0.5, 0, 0.5], ["Ni", "18f", 0.2889, 0, 0], ["Ni", "18h", 0.164, 0.836, 0.1765]], "relaxed_in": "r²SCAN", "starting_structure": "a calculated one from the Alexandria database"}, "values": {"anisotropy_constant_MJ_per_m3": 0.39, "anisotropy_energy_meV_per_magnetic_atom": 0.036, "easy_axis": "c", "direction_is_clear_of_the_k_point_error": true, "anisotropy_field_T": 1.4, "magnetic_hardness_parameter": 1.01, "bound_on_the_energy_product_kJ_per_m3": 96, "spin_magnetisation_T": 0.69, "orbital_moments_μB": {"spins along c": {"La": -0.011, "Mn": 0.017, "Ni1": 0.037, "Ni2": 0.043, "Ni3": 0.031}, "spins along a": {"La": -0.008, "Mn": 0.012, "Ni1": 0.037, "Ni2": 0.045, "Ni3": 0.035}}}, "ground_state": {"method": "r²SCAN", "program": "dft", "energy_above_hull_meV_per_atom": 45, "magnetic_order": "ferromagnetic"}, "notes_on_the_results": {"notes": ["Spin–orbit coupling is added to the collinear state by second variation. In r²SCAN the spin moments within atomic spheres are La −0.10, Mn 3.69, Ni1 0.59, Ni2 0.62, Ni3 0.54 μB. The magnetic atoms are taken to be those of Mn, Ni1, Ni2 and Ni3.", "The easy axis is c. Spins at right angles to it, along a, cost 0.0360 meV per magnetic atom more, so K = 0.394 MJ/m³, to within about 0.029 from the k-points and how they are summed.", "In meV per magnetic atom, the energy along a less that along c is made of +0.0378 from spin–orbit coupling in second variation with smearing, −0.0052 from removing the smearing and +0.0034 from the dipolar fields between the atoms (without a sample's shape). Half the change in each element's spin–orbit energy is La −0.0012, Mn +0.0125, Ni +0.0269. That splits what two elements cause together equally between them, and would add up to the first part if second order were exact.", "Orbital moments are means over a site's atoms, projected on orthogonalised (Löwdin) atomic orbitals, in second variation, and positive where parallel to the atom's spin.", "The dipolar part is summed over the spin density of the run without spin–orbit coupling. It leaves out each atom's field on itself, taking an atom to be all the points that lie nearest to it. With touching spheres as the atoms, it would be +0.0038 meV per magnetic atom, in place of +0.0034.", "In its projected form, r²SCAN sees the spin density only along the direction that is being tested, so a tilt of the spins away from that direction has no exchange field.", "The finest k-mesh has 1,400 points. The directions' energies are summed on it by tetrahedra, which have no smearing but converge more slowly with the k-mesh. The density, the spin and orbital moments and the elements' shares have a Gaussian smearing of 0.1 eV. The PAW data and the cutoff, of 528 eV, are the defaults of the DFT code."]}, "run_times": {"this_property": ["r²SCAN single point (19 atoms, 175 k-points, spin-polarised): 30 s on 8 vCPUs (Intel Xeon).", "NumPy and SciPy, dipolar sum over the spin density: 8 s on 8 vCPUs (Intel Xeon).", "r²SCAN single point with force-theorem magnetic anisotropy, continued from the converged state (19 atoms, 175 k-points, 1,400-point k-mesh for the non-self-consistent bands, spin-polarised): 5.1 min on 8 vCPUs (Intel Xeon).", "Together these used 46 vCPU-minutes."]}}